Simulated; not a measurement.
{"material": "amorphous SiO₂/largely crystalline HfO₂ with an oxide layer of 75% Th and 25% Ba", "family": "dipole layers between amorphous silica and largely crystalline hafnia", "design": {"dopant": "Th", "codopant": "Ba", "share": 25}, "added_cations_1e14_per_cm2": {"Ba": 1.81, "Th": 5.44}, "method": "Learned potentials made this structure. NEP89 quenched the two films, and PET-MAD relaxed them, and then, with every mass set to 25 u, melted the middle of the stack at 5000 K, held it at 3200 K for 4.5 ps, cooled it to 1400 K in 9 ps and then to 100 K, and relaxed it. r²SCAN at 500 eV (PAW, Γ point, dipole correction) then relaxed it for up to 12 steps, towards 0.12 eV/Å. Atoms tagged 0 stayed where the potentials put them, and those tagged 2 moved as one body. The undoped stacks' and crystalline oxides' values were calculated beforehand in the DFT code, with the same PAW files. A threshold shift is the vacuum step of a blank, which is the same stack with a layer of HfO₂, less this stack's.", "check_against_measurements": "This method missed its check: for six elements, differences between mean shifts were 0.32 V off, where 0.25 was allowed and predicting no change gives 0.44. That supports a large change's direction, and not its size. The other quantities are unchecked. No measured shift was compared for Ba. No measured shift was compared for Th.", "limits": "There is no silicon channel, gate metal or fixed charge, and the layer was put at the interface by hand. The potentials have no explicit long-range electrostatics. PET-MAD's energies favour large dipoles more than r²SCAN's do, so it probably exaggerates differences between layers. The slab's free faces can set its gap. The melt's height is fixed by an assumed volume for each oxide, which the added thickness mostly repeats.", "note": "This is one small glass. Its step scatters from glass to glass by 0.6 to 1.2 V, depending on the layer, so only the mean of many is a prediction. A state's shares are as the DFT code divides it among the atoms, and another division would give other shares.", "zero_of_the_shifts": "The blank only adds HfO₂ to HfO₂, which should shift nothing, yet its vacuum step lies 0.26 ± 0.05 V from that of the stack with no layer, for an unknown cause. So the zero of these shifts is unsure by about that much, and those from the blank were mostly more negative than the measured ones.", "threshold_shift_of_all_cells_V": {"mean": -0.793, "standard_error": 0.072, "cells": 128, "mean_from_the_stack_with_no_layer": -0.529}, "r2SCAN": {"vacuum_step_hafnia_less_silica_eV": -0.951, "slab_gap_eV": 3.614, "highest_filled_state_shares": {"Si": 0.05, "O": 0.94, "Hf": 0.0, "Th": 0.0, "Ba": 0.01}, "lowest_empty_state_shares": {"Si": 0.0, "O": 0.47, "Hf": 0.53, "Th": 0.0, "Ba": 0.0}, "threshold_shift_V": -0.589, "largest_force_left_eV_per_angstrom": 0.075, "dopants": {"Ba": {"effective_coordination_number": 5.73, "oxygen_bond_angstrom": 2.759, "share_of_its_oxygens_on_Si": 0.87, "share_of_its_oxygens_on_Hf": 0.13}, "Th": {"effective_coordination_number": 5.67, "oxygen_bond_angstrom": 2.33, "share_of_its_oxygens_on_Si": 0.45, "share_of_its_oxygens_on_Hf": 0.66}}, "Si_O_Si_bridges": 38, "oxygens_on_one_Si": 19, "O_O_bonds": 0}, "structure_from_the_learned_potentials": {"cell_angstrom": [10.5, 10.5, 30.0], "elements": "Si O Si O O O O Si Si Si O Si Si O O O O O Si O O O Si Si O O Si O O Si Si O Si O O O O O Si O O Si O O O O O Si Si O O O O Si Si O O O O O O Si Si O O O O Si O Si O O O Hf Hf O Hf Hf O Hf Hf O O O O O O O O O Hf Hf Hf O O O O O O O Hf Hf Hf Hf O O O O Hf O O O Hf O O Hf O O O O O Hf O O O O O Hf O O O O Hf O Hf Hf Hf Hf O O O O O Hf O Th Th O O O Ba Th O O O O Th Ba O O O O O Th O Th", "tags": "1111100100001101100111010101011000010011100001010010110000011100101110112221112112112111112221111212111212121111121222121121221211121111121112211111111111111111111111", "positions_angstrom": [[6.359, 6.489, 9.738], [3.823, 0.576, 15.749], [0.599, 5.537, 9.784], [1.552, 7.073, 12.952], [7.034, 0.645, 9.437], [4.228, 0.771, 6.016], [3.615, 0.023, 8.371], [6.726, 10.191, 14.144], [8.544, 1.323, 6.132], [1.654, 8.799, 6.636], [7.317, 7.693, 6.113], [6.32, 3.353, 6.168], [5.226, 3.955, 10.922], [7.979, 3.062, 9.83], [10.498, 6.438, 8.558], [5.413, 3.54, 12.429], [6.35, 5.075, 10.519], [3.289, 8.769, 6.467], [4.272, 9.977, 6.986], [6.902, 7.56, 10.832], [0.784, 8.964, 11.419], [0.332, 4.701, 16.78], [1.027, 1.058, 5.848], [6.769, 2.316, 9.171], [3.034, 5.487, 8.033], [5.361, 2.576, 10.037], [7.544, 6.204, 6.756], [5.987, 9.496, 15.468], [8.376, 9.32, 7.996], [2.007, 7.821, 11.606], [1.124, 1.894, 13.406], [3.107, 3.1, 7.142], [0.102, 6.146, 6.978], [7.594, 2.522, 5.584], [7.888, 10.376, 5.716], [0.247, 0.961, 12.291], [9.104, 5.886, 6.449], [1.35, 9.315, 8.178], [4.744, 9.94, 16.469], [9.658, 0.049, 10.037], [0.822, 3.47, 13.227], [2.081, 4.222, 7.678], [1.308, 1.248, 7.453], [0.946, 4.78, 6.67], [2.177, 1.953, 5.069], [6.43, 6.669, 13.458], [8.712, 1.345, 7.777], [7.15, 7.73, 12.47], [7.343, 9.203, 6.716], [6.665, 4.953, 6.176], [8.332, 7.559, 18.689], [1.139, 9.95, 5.589], [8.281, 10.409, 14.538], [3.485, 5.926, 9.533], [8.544, 0.18, 8.9], [5.803, 9.532, 7.108], [6.145, 2.661, 7.647], [0.892, 7.412, 6.328], [7.179, 6.339, 8.335], [6.496, 9.206, 12.841], [1.269, 4.152, 9.133], [0.465, 0.012, 11.005], [2.012, 0.276, 8.564], [4.918, 3.121, 5.331], [10.213, 5.432, 11.036], [10.025, 1.533, 5.487], [1.728, 0.615, 10.108], [9.077, 8.52, 17.564], [3.816, 4.672, 10.497], [3.613, 2.255, 5.842], [4.787, 6.874, 9.396], [5.957, 1.022, 13.708], [2.092, 9.656, 23.082], [9.098, 7.985, 24.212], [0.359, 5.548, 22.604], [6.547, 9.461, 20.174], [9.084, 2.61, 21.994], [7.057, 5.78, 18.679], [9.108, 4.559, 23.109], [5.462, 2.538, 17.851], [5.462, 7.935, 20.503], [7.349, 6.74, 24.34], [1.418, 7.203, 15.666], [2.253, 4.388, 19.251], [5.596, 1.593, 23.786], [0.056, 8.573, 18.264], [7.325, 6.432, 20.666], [9.1, 7.693, 16.177], [3.653, 5.629, 16.735], [3.911, 8.533, 16.531], [3.839, 0.257, 23.619], [7.34, 0.257, 23.631], [5.596, 7.993, 24.205], [3.749, 9.088, 20.416], [3.873, 3.628, 21.577], [7.415, 1.151, 21.76], [8.72, 7.863, 12.768], [3.851, 9.179, 24.922], [0.304, 6.398, 20.605], [9.099, 1.589, 23.802], [0.348, 0.387, 19.742], [1.89, 8.454, 17.12], [8.967, 5.242, 16.13], [3.859, 5.552, 22.602], [3.821, 6.344, 20.714], [2.098, 1.593, 23.784], [7.373, 1.828, 17.901], [2.087, 7.086, 22.405], [3.707, 0.636, 19.606], [3.843, 1.096, 21.764], [9.291, 1.973, 19.951], [9.886, 5.837, 14.449], [2.138, 2.632, 22.0], [5.609, 4.565, 23.099], [0.319, 1.654, 17.785], [0.338, 0.255, 23.629], [5.589, 7.085, 22.4], [3.848, 6.738, 24.343], [3.408, 8.493, 11.446], [0.344, 9.175, 24.931], [3.882, 5.126, 14.194], [7.486, 0.631, 19.613], [7.338, 9.178, 24.931], [0.683, 9.064, 20.774], [2.108, 4.563, 23.101], [0.349, 6.734, 24.349], [7.359, 3.674, 21.51], [7.364, 5.549, 22.602], [0.347, 3.683, 21.451], [5.533, 4.371, 18.767], [8.732, 4.76, 18.284], [5.597, 9.658, 23.07], [3.73, 5.542, 18.69], [2.383, 7.141, 18.655], [1.996, 1.232, 16.545], [9.372, 7.914, 20.473], [5.619, 2.632, 21.956], [2.095, 7.988, 24.211], [1.116, 9.875, 15.962], [5.579, 1.738, 19.952], [0.258, 1.086, 21.82], [9.101, 7.082, 22.404], [9.092, 9.652, 23.085], [2.158, 7.784, 20.504], [2.681, 1.52, 13.152], [4.403, 2.663, 14.276], [1.675, 5.014, 14.823], [9.05, 9.91, 20.131], [6.981, 5.908, 16.594], [8.457, 10.014, 17.533], [4.692, 0.089, 11.264], [10.322, 8.107, 14.214], [3.5, 2.027, 18.056], [2.045, 6.569, 10.247], [8.558, 3.445, 15.453], [5.163, 0.054, 17.923], [5.142, 6.509, 15.354], [8.712, 3.917, 12.179], [2.488, 2.984, 15.655], [2.168, 10.236, 18.458], [1.952, 1.678, 20.156], [5.591, 3.213, 16.04], [0.491, 1.51, 14.893], [8.949, 1.395, 16.148], [5.393, 7.023, 18.724], [0.246, 3.842, 18.916]]}, "structure_after_r2SCAN": {"cell_angstrom": [10.5, 10.5, 30.0], "elements": "Si O Si O O O O Si Si Si O Si Si O O O O O Si O O O Si Si O O Si O O Si Si O Si O O O O O Si O O Si O O O O O Si Si O O O O Si Si O O O O O O Si Si O O O O Si O Si O O O Hf Hf O Hf Hf O Hf Hf O O O O O O O O O Hf Hf Hf O O O O O O O Hf Hf Hf Hf O O O O Hf O O O Hf O O Hf O O O O O Hf O O O O O Hf O O O O Hf O Hf Hf Hf Hf O O O O O Hf O Th Th O O O Ba Th O O O O Th Ba O O O O O Th O Th", "tags": "1111100100001101100111010101011000010011100001010010110000011100101110112221112112112111112221111212111212121111121222121121221211121111121112211111111111111111111111", "positions_angstrom": [[6.328, 6.477, 9.694], [3.779, 0.403, 15.542], [0.588, 5.518, 9.775], [1.572, 7.001, 12.886], [7.031, 0.637, 9.432], [4.228, 0.771, 6.016], [3.615, 0.023, 8.371], [6.725, 10.073, 14.033], [8.544, 1.323, 6.132], [1.654, 8.799, 6.636], [7.317, 7.693, 6.113], [6.32, 3.353, 6.168], [5.243, 3.937, 10.889], [7.962, 3.045, 9.828], [10.498, 6.438, 8.558], [5.534, 3.489, 12.37], [6.343, 5.061, 10.459], [3.289, 8.769, 6.467], [4.272, 9.977, 6.986], [6.886, 7.581, 10.721], [0.827, 8.9, 11.347], [0.242, 4.462, 16.537], [1.027, 1.058, 5.848], [6.756, 2.304, 9.167], [3.034, 5.487, 8.033], [5.328, 2.562, 9.993], [7.544, 6.204, 6.756], [5.968, 9.344, 15.317], [8.376, 9.32, 7.996], [2.041, 7.757, 11.559], [1.102, 1.801, 13.267], [3.107, 3.1, 7.142], [0.102, 6.146, 6.978], [7.594, 2.522, 5.584], [7.888, 10.376, 5.716], [0.175, 0.846, 12.244], [9.104, 5.886, 6.449], [1.35, 9.315, 8.178], [4.693, 9.771, 16.274], [9.662, -0.011, 10.007], [0.81, 3.369, 13.056], [2.081, 4.222, 7.678], [1.308, 1.248, 7.453], [0.946, 4.78, 6.67], [2.177, 1.953, 5.069], [6.456, 6.551, 13.268], [8.712, 1.345, 7.777], [7.158, 7.67, 12.345], [7.343, 9.203, 6.716], [6.665, 4.953, 6.176], [8.247, 7.429, 18.473], [1.139, 9.95, 5.589], [8.286, 10.258, 14.412], [3.481, 5.903, 9.535], [8.544, 0.18, 8.9], [5.803, 9.532, 7.108], [6.145, 2.661, 7.647], [0.892, 7.412, 6.328], [7.179, 6.339, 8.335], [6.472, 9.119, 12.728], [1.268, 4.138, 9.125], [0.467, -0.062, 10.958], [2.012, 0.276, 8.564], [4.918, 3.121, 5.331], [10.212, 5.421, 11.026], [10.025, 1.533, 5.487], [1.72, 0.601, 10.102], [8.996, 8.399, 17.368], [3.817, 4.659, 10.511], [3.613, 2.255, 5.842], [4.765, 6.858, 9.353], [5.972, 0.919, 13.623], [2.032, 9.469, 22.827], [9.038, 7.798, 23.958], [0.299, 5.361, 22.349], [6.488, 9.291, 19.957], [9.021, 2.414, 21.744], [6.984, 5.628, 18.43], [9.048, 4.372, 22.855], [5.405, 2.396, 17.654], [5.414, 7.756, 20.254], [7.289, 6.553, 24.085], [1.3, 7.044, 15.549], [2.222, 4.213, 18.99], [5.536, 1.405, 23.532], [-0.019, 8.431, 18.058], [7.236, 6.238, 20.421], [9.005, 7.608, 15.965], [3.576, 5.498, 16.491], [3.844, 8.376, 16.302], [3.779, 0.07, 23.364], [7.28, 0.069, 23.376], [5.536, 7.806, 23.951], [3.695, 8.91, 20.184], [3.815, 3.44, 21.337], [7.358, 0.966, 21.515], [8.724, 7.814, 12.601], [3.791, 8.992, 24.668], [0.246, 6.201, 20.349], [9.039, 1.402, 23.548], [0.286, 0.218, 19.504], [1.841, 8.321, 16.927], [8.9, 5.098, 15.894], [3.799, 5.364, 22.348], [3.766, 6.164, 20.465], [2.038, 1.406, 23.53], [7.309, 1.696, 17.66], [2.027, 6.899, 22.151], [3.658, 0.452, 19.378], [3.787, 0.91, 21.52], [9.23, 1.8, 19.698], [9.837, 5.732, 14.258], [2.082, 2.448, 21.754], [5.549, 4.378, 22.845], [0.272, 1.498, 17.574], [0.278, 0.068, 23.375], [5.529, 6.898, 22.145], [3.788, 6.551, 24.088], [3.454, 8.406, 11.443], [0.284, 8.988, 24.676], [3.827, 4.972, 13.977], [7.441, 0.432, 19.345], [7.278, 8.99, 24.676], [0.637, 8.886, 20.53], [2.048, 4.376, 22.846], [0.289, 6.547, 24.094], [7.302, 3.489, 21.262], [7.304, 5.362, 22.347], [0.288, 3.498, 21.21], [5.469, 4.221, 18.553], [8.685, 4.643, 18.066], [5.538, 9.47, 22.816], [3.672, 5.388, 18.435], [2.321, 6.981, 18.425], [1.968, 1.097, 16.34], [9.334, 7.748, 20.228], [5.566, 2.445, 21.706], [2.035, 7.801, 23.956], [1.048, 9.722, 15.735], [5.53, 1.567, 19.719], [0.193, 0.904, 21.575], [9.042, 6.894, 22.15], [9.032, 9.465, 22.83], [2.114, 7.615, 20.273], [2.647, 1.391, 12.978], [4.377, 2.54, 14.105], [1.624, 4.901, 14.66], [8.995, 9.74, 19.941], [6.932, 5.76, 16.363], [8.403, 9.912, 17.386], [4.718, 0.012, 11.173], [10.303, 8.053, 14.08], [3.459, 1.843, 17.833], [2.045, 6.544, 10.219], [8.469, 3.337, 15.161], [5.111, -0.138, 17.732], [5.094, 6.359, 15.119], [8.647, 3.95, 12.182], [2.481, 2.839, 15.444], [2.114, 10.073, 18.228], [1.893, 1.496, 19.921], [5.522, 3.11, 15.867], [0.465, 1.423, 14.749], [8.925, 1.315, 15.975], [5.331, 6.879, 18.466], [0.185, 3.708, 18.702]]}, "run_times": ["melt and quench of 2 cells with the learned potential PET-MAD, 64 runs (166 atoms): 2,287 to 4,981 s each on 4 vCPUs (AMD EPYC, Intel Xeon).", "r²SCAN relaxation, 128 runs (166 atoms): 161 to 1,592 s each on 16 vCPUs (AMD EPYC, Intel Xeon).", "HSE06 single point, 4 runs (166 atoms): 442 to 631 s each on 16 vCPUs (AMD EPYC)."]}